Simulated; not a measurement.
{"formula": "Pb2MnSnCl8", "space_group": "P2/m", "property": "magnetic ground state among collinear orders", "method": {"name": "r²SCAN+U+rVV10 (U = 1.7 eV on Mn)", "program": "dft", "known_error": "On oxides and halides with a U in our tests, it told rightly whether a magnet has a net moment or is an antiferromagnet in 158 of 184, missed measured ordered moments by 0.3 μB on average, and gave an order to 10 of 11 that really have none. Its competing phases and elements may have used any of our builds. Put on one zero, their energies agreed within 0.13 meV per atom in nine of ten, but about one magnetic run in fifty ended in another state."}, "notes": ["The moments are spins alone, and a site's is that within a sphere whose radius is about 0.4 of its atom's shortest bond.", "The values with spin–orbit coupling rest on a further run, with no atom moved and the spins started along c. All the others leave it out.", "In our tests on five chlorides and bromides, the gap in r²SCAN with a U was up to 1.5 eV too narrow.", "With spin–orbit coupling a gap in r²SCAN+U+rVV10 is usually too narrow, so it needn't be nearer the real one than the gap without."], "caution": "Some of these results are doubtful; see the notes after them.", "structure": {"cell": {"a": 6.292, "b": 8.342, "c": 6.545, "beta": 90.14}, "sites": [["Pb", "2i", 0, 0.2383, 0], ["Mn", "1g", 0.5, 0, 0.5], ["Sn", "1h", 0.5, 0.5, 0.5], ["Cl", "2m", 0.2769, 0, 0.824], ["Cl", "2n", 0.2519, 0.5, 0.8543], ["Cl", "4o", 0.267, 0.2267, 0.3605]], "relaxed_in": "r²SCAN+U+rVV10 (U = 1.7 eV on Mn)", "starting_structure": "a calculated one from the Alexandria database"}, "values": {"magnetic_order": "antiferromagnetic", "kind_of_order_is_decided_in_this_method": true, "net_moment_μB_per_formula_unit": 0.0, "site_moments_μB": {"Mn": [4.5, -4.5]}, "with_spin_orbit": {"sizes_of_spin_moments_μB": {"Mn": 4.5}}, "without_it_on_the_same_k_points": {"sizes_of_spin_moments_μB": {"Mn": 4.5}}, "list_of_orders": [{"order": "the ground state's order (spins opposed in all of the Mn–Mn pairs at 6.29 Å, none at 6.54 Å and all at 8.34 Å)", "energy_meV_per_magnetic_atom": -1.0}, {"order": "spins opposed in none of the Mn–Mn pairs at 6.29 Å, all at 6.54 Å and all at 8.34 Å", "energy_meV_per_magnetic_atom": -0.9}, {"order": "spins opposed in all of the Mn–Mn pairs at 6.29 Å, all at 6.54 Å and all at 8.34 Å", "energy_meV_per_magnetic_atom": -0.9}, {"order": "spins opposed in all of the Mn–Mn pairs at 6.29 Å, none at 6.54 Å and none at 8.34 Å", "energy_meV_per_magnetic_atom": -0.8}, {"order": "parallel spins", "energy_meV_per_magnetic_atom": 0}]}, "ground_state": {"method": "r²SCAN+U+rVV10", "program": "dft", "energy_above_hull_meV_per_atom": 70}, "notes_on_the_results": {"notes": ["By their coarse meshes of k-points, the list's energies can be several meV off.", "Spins are opposed in all of the Mn–Mn pairs at 6.29 Å and in none at 6.54 Å. The spins form alternating (110) layers, 5.0 Å apart. With its spins parallel, the net moment is 5.00 μB per formula unit, which counts the spin outside the spheres too.", "This is the lowest state found from eight collinear starts. The list's distances and energies, per Mn, are from rougher runs with fewer k-points, on the structure relaxed from parallel spins. With the full k-points, and relaxed only where that promised a gain, this state lies 1.0 meV per Mn below parallel spins. Relaxing this order promised next to no gain, so its structure is the one to which the parallel start relaxed. The list leaves out further states, from −0.7 up."]}}